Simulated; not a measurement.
{"formula": "CaZr2TeO8", "space_group": "Cmmm", "property": "point defect", "of": {"defect": "Ca vacancy"}, "method": {"name": "HSE06 supercell at one k-point, with the atoms held where r²SCAN left them after a search in PBEsol, and corrected for its size", "program": "VASP 6.6.1, with our DFT code for the band gap and the permittivities, and pydefect 0.10.1 for the correction", "known_error": "This sort of defect wasn't checked systematically, but donors' levels deeper than 0.1 eV were 0.3 eV from measured ones on average, and anion vacancies' 0.5 eV; it binds localised holes less deeply than our study in r²SCAN, by up to 2 eV in the widest gaps."}, "notes": ["Charges from +2 to −2 were calculated, in a supercell of 48 atoms whose images lie 9.5 Å apart. There, at one mean-value k-point, away from Γ, VASP relaxed 27 defect structures with PBEsol, and then, with r²SCAN, the best at each charge that the defect held. A relaxation stops, often at its first step in the second functional, once it is predicted to gain under 4 meV more in the first or 8 meV in the second, and that gain is counted. One that runs out of steps may have up to 50 meV left. The size correction (after Kumagai and Oba) uses a static permittivity of 15.9 to 19.2 by axis.", "Only the nearest neighbours are listed, so longer bonds may be left out.", "The remaining notes are on the crystal's structure and ground state.", "The gap in r²SCAN is typically 20 to 30% too narrow, by our tests."], "caution": "Some of these results are doubtful; see the notes after them.", "values": {"host_band_gap_eV": 3.94, "stable_charges": [2, 0, -2], "further_charges_may_be_stable": true, "transition_levels": [{"charges": "+2/0", "above_valence_band_eV": 0.74, "below_conduction_band_eV": 3.19}, {"charges": "0/-2", "above_valence_band_eV": 1.34, "below_conduction_band_eV": 2.6}]}, "structure": {"cell": {"a": 6.759, "b": 6.889, "c": 6.605}, "sites": [["Ca", "2a", 0, 0, 0], ["Zr", "4l", 0, 0.5, 0.2442], ["Te", "2d", 0, 0, 0.5], ["O", "4i", 0, 0.3204, 0], ["O", "4j", 0, 0.285, 0.5], ["O", "8o", 0.195, 0, 0.2894]], "relaxed_in": "r²SCAN", "starting_structure": "a calculated one from the Alexandria database"}, "ground_state": {"method": "r²SCAN", "program": "our DFT code", "energy_above_hull_meV_per_atom": 63, "magnetic_order": "none"}, "notes_on_the_results": {"notes": ["VASP then ran HSE06 on five of the defect's structures and on the perfect cell, with the atoms held. Those are the states that were stable in r²SCAN or might become so, and the hybrid hasn't tested any other charge. The valence-band top is the perfect cell's highest level, moved by r²SCAN's step from its k-point to the true top, and the gap of 3.9 eV is HSE06's by our DFT code. These values leave out spin–orbit coupling, which hardly changes the ground state's gap.", "As the Fermi level rises through the gap, the defect's charge goes from +2 to 0, then −2. (+2/0) lies 0.74 eV above the valence-band top and 3.19 eV below the conduction-band bottom. It takes more than one electron at once (negative U), and there the charge +1 lies 1.58 eV higher. (0/−2) lies 1.34 eV above the valence-band top and 2.60 eV below the conduction-band bottom. It takes more than one electron at once, but there the charge −1 lies 0.03 eV higher, so near that a negative U isn't shown.", "Counting from the valence-band top, the study from r²SCAN's energies, in the same gap, has (+2/0) at 0.71 eV; (0/−1) unsettled at 0.93 eV; (−1/−2) at 1.39 eV. That study's energy at a charge of −1 isn't plain r²SCAN's, whose self-interaction tends to spread a carrier. The trapped hole's energy is taken from its orbital, as calculated in the same structure without that carrier.", "At a charge of −2, its 6 nearest O (at first 2.21 to 2.32 Å away) move by under 0.05 Å on average. At a charge of 0, its 6 nearest O (at first 2.21 to 2.32 Å away) move by up to 0.6 Å outwards and 0.1 Å inwards, and two O have formed a bond of 1.53 Å. At a charge of +2, one O atom nearby moves 1.8 Å, and then has 2 O at 1.48 Å.", "At a charge of +2, HSE06 leaves a force of 1.6 eV/Å, net of any in the perfect cell, on an atom, so that state might gain up to some tenths of an eV by relaxing. With self-interaction taken out, the study in r²SCAN traps a hole 1.39 eV from the valence-band top, at a charge of −1. Methods can differ by half an eV or more on such a carrier, even on one structure.", "At a charge of +2 at least one starting structure didn't settle, or rearranged the whole cell, and is left out. At a charge of 0 or above, the vacancy's holes can bond the anions around it in many ways. So further starting structures brought those anions together, or moved one towards the empty site. The most promising new structures, if any, were also relaxed in r²SCAN, and count where it finds them clearly lower. A still lower one isn't ruled out.", "The study in r²SCAN has these doubts, which the hybrid hasn't tested. With the Fermi level at the valence-band top, Zr on Ca's site and a distant vacancy of Zr together cost 3.0 eV less, so there this vacancy may turn into such a pair.", "In the study in r²SCAN, the last hole at a charge of +2 is bound hardly more deeply, if at all, than one that traps itself in the perfect crystal, which gains 0.57 eV with its self-interaction avoided. So it may belong or pass to the host, and that charge may not be stable. HSE06 often makes so wide a gap too narrow, by a few tenths of an eV or, in the widest, by over 2 eV, so levels may lie further from one edge or both than is given, and one just inside the true gap may be missed."]}, "run_times": {"this_property": ["Our DFT code, r²SCAN single point (12 atoms, 72 k-points): 8 s on 4 vCPUs (Intel Xeon).", "Our DFT code, HSE06 single point (12 atoms, 64 k-points): 36 s on 16 vCPUs (Intel Xeon).", "Our DFT code, r²SCAN single point with band energies (12 atoms, 108 k-points, bands at 4 k-points): 10 s on 4 vCPUs (Intel Xeon).", "Our DFT code, r²SCAN DFPT Γ-point phonons, permittivity and Born charges with their ground state (12 atoms, 72 k-points, further k-points of its own for the field's response): 27 s on 16 vCPUs (AMD EPYC).", "pydefect, finite-size charge corrections, 32 runs: 2 to 3 s each on 4 vCPUs (AMD EPYC), summing to 84 s.", "Its runs, timed or not, include those on the perfect crystal, and the semilocal search for the defect's structures."]}}